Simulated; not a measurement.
{"material": "amorphous Ge₄₀S₃₄Se₂₆", "family": "selector and phase-change alloys", "design": {"base": "Ge", "second": "Se", "second_percent": 26, "third": "S", "third_percent": 34, "fourth": null, "fourth_percent": 0}, "nominal_atomic_percent": {"Ge": 40.0, "S": 34.0, "Se": 26.0}, "method": "A learned potential (a NEP) cooled 6 melts of about 100 atoms (starting temperature 1200 K) at 0.7 K/ps, under 0.3 GPa, and another, PET-MAD, annealed them. r²SCAN+rVV10 then relaxed each glass's atoms and volume at 0 K. The melts were cooled under a load, which was chosen to bring six trial glasses near their measured densities. So fast a quench leaves more disorder than a real glass has, and the composition may really crystallise or unmix. VASP then calculated the cells in r²SCAN+rVV10 at one k-point, without spin. A cell counts as relaxed if no force is over 0.15 eV/Å. A learned potential proposes how the ions follow a strain or a field, and directions in which it slides are pinned. That can leave one cell's modulus a fifth too high. The moduli are Voigt's averages, an upper bound. Neighbours are counted within 0.4 Å of the sum of their covalent radii but not across four-membered rings, and their means are over the atoms. The mean bond length averages each kind of bond's median. The formation energy is from the elements' crystals and molecules, whose runs had their own cutoff and k-meshes, with no correction. The electrons' responses are plain r²SCAN's. The spectrum is of independent electrons on a finer mesh, with the empty bands raised by HSE06's shift. Tauc's line is fitted where α is 100,000 to 400,000 per cm. The index is at 1550 nm, from that spectrum alone. The index leaves out the defects' absorption, below the Tauc gap or under 0.25 eV in r²SCAN. A nearly gapless cell's index can be a fifth from the others'.", "check_against_measurements": {"summary": "Against measurements on chalcogenide films and glasses, this method's mean error, and its root-mean-square error in a change, were: density 3% low and 4% (32 cases, and 1 with no value); Young's modulus 14% low and 20% (32 cases); index 7% high and 11% (18 cases); dielectric constant κ 4% high and 24% (8 cases, and 2 with no value); Tauc gap 22% low and 29% (27 cases). Over amorphous materials of all sorts, they were 1% high and 2% for 50 bond lengths, and 1% high and 13% for 53 coordination numbers. Between like materials the Tauc gap did no better than predicting no change. There were too few cases to judge dielectric constant κ. No formation energy or thermal conductivity was compared.", "properties": {"density": {"bar": "met", "least_change_taken_as_resolved": "10%"}, "Young's modulus": {"bar": "missed, with an error in a change of 20%, against a bar of 13% and 44% for predicting no change", "least_change_taken_as_resolved": "22%"}, "refractive index": {"bar": "missed, with an error in a change of 11%, against a bar of 3.5% and 22% for predicting no change", "least_change_taken_as_resolved": "13%"}, "mean bond length": {"bar": "missed, with an error in a change of 2.7% among films, against a bar of 2% and 22% for predicting no change", "least_change_taken_as_resolved": "4%"}, "mean coordination number": {"bar": "missed, with an error in a change of 13% (15% among films), against a bar of 10% and 69% for predicting no change", "least_change_taken_as_resolved": "17%"}}, "failed": {"Tauc gap, between like materials": "an error in a change of 29%, against a bar of 9% and 24% for predicting no change"}}, "remarks": ["Tauc's line is fitted to the cells' mean r²SCAN spectrum of independent electrons, raised by that much, where α is 100,000 to 400,000 cm⁻¹."], "density_g_per_cm3": {"mean": 3.734, "standard_error": 0.017, "cells": 6}, "youngs_modulus_gpa": {"mean": 23.265, "standard_error": 0.943, "cells": 6}, "refractive_index": {"mean": 2.599, "standard_error": 0.021, "cells": 4}, "static_dielectric_constant": {"mean": 11.51, "standard_error": 0.733, "cells": 4}, "tauc_gap_ev": {"mean": 1.597, "standard_error": 0.051, "cells": 4}, "mean_coordination": {"mean": 2.76, "standard_error": 0.012, "cells": 6}, "mean_bond_length_angstrom": {"mean": 2.334, "standard_error": 0.003, "cells": 6}, "formation_energy_ev_per_atom": {"mean": -0.217, "standard_error": 0.002, "cells": 6}, "reuss_lower_bound_on_youngs_modulus_gpa": 20.854, "neighbours": {"Ge": {"Ge": {"number": 0.325, "median_distance_angstrom": 2.586}, "S": {"number": 1.833, "median_distance_angstrom": 2.255}, "Se": {"number": 1.454, "median_distance_angstrom": 2.404}}, "S": {"Ge": {"number": 2.157, "median_distance_angstrom": 2.255}}, "Se": {"Ge": {"number": 2.237, "median_distance_angstrom": 2.404}}}, "spectrum": {"note": "Near and below the gap it includes the defect states that so fast a quench leaves.", "photon_energy_ev": [0.6, 1.1, 1.6, 2.1, 2.6, 3.1, 3.6, 4.1, 4.6], "epsilon_2": [0.006, 0.301, 1.052, 1.581, 2.646, 3.879, 5.257, 6.385, 7.264]}, "notes_on_the_results": {"remarks": ["HSE06's highest filled and lowest empty levels at Γ, which may be a defect's, lie 0.70, 1.44, 1.45, 1.53 eV apart in the cells. It puts the six levels on each side of the gap 0.49 eV further apart, on average, than r²SCAN does.", "The cells' own indices are 2.642, 2.622, 2.545, 2.588, and those cells' mean density is 3.751 g/cm³."]}, "run_times": ["melt and quench on a learned NEP in LAMMPS, and an anneal on PET-MAD-S 1.6, 6 runs (100 atoms): 842 to 1,342 s each on 4 vCPUs (AMD EPYC, Intel Xeon).", "r²SCAN+rVV10 relaxation in VASP, 6 runs (100 atoms): 460 to 1,731 s each on 16 vCPUs (AMD EPYC, Intel Xeon).", "r²SCAN response to a field in VASP, 4 runs (100 atoms): 2,198 to 3,121 s each on 16 vCPUs (AMD EPYC).", "r²SCAN+rVV10 force constants in VASP, 4 runs (100 atoms): 432 to 621 s each on 16 vCPUs (AMD EPYC, Intel Xeon).", "r²SCAN+rVV10 elastic constants in VASP, 6 runs (100 atoms): 660 to 1,200 s each on 16 vCPUs (AMD EPYC, Intel Xeon).", "HSE06 levels in VASP, 4 runs (100 atoms): 195 to 243 s each on 16 vCPUs (AMD EPYC, Intel Xeon).", "r²SCAN optical spectrum in VASP, 4 runs (100 atoms): 324 to 712 s each on 16 vCPUs (AMD EPYC, Intel Xeon)."]}